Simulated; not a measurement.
{"formula": "LiNbI6", "space_group": "C2/m", "property": "refractive index and optical absorption", "method": {"name": "r²SCAN+rVV10 by independent particles, moved to HSE06's gap, without excitons, local fields, phonons or spin–orbit coupling", "program": "dft", "known_error": "In our tests on 54 crystals with direct gaps over 1.2 eV, it missed the refractive index measured below the gap by 3% on average, while Abbe numbers were about a quarter too high, and absorption near the edge was often only half the measured."}, "notes": ["Local fields would lower the index and the absorption most for light polarised perpendicular to its layers. In our tests on four layered semiconductors, that index less the one within the layers was 0.2 to 0.6 too high, so a large birefringence may be half the real one, and a small one many times too small or of the wrong sign. If p, d or f levels of I form a band edge, spin–orbit coupling mixes them, which can brighten a weak or forbidden transition, though not one that parity forbids, and can shrink the spread between polarisations.", "The onsets share the error of HSE06's gap. We have no test on such crystals, and in our tests on other compounds of early transition metals HSE06 was usually wider than the measured gap, mostly an edge of absorption, by 0.4 to 1.0 eV.", "Coordinates of k are in the reciprocal axes of the conventional cell.", "The remaining notes are on the crystal's structure and ground state.", "With spin–orbit coupling a gap in r²SCAN+rVV10 is usually too narrow, so it needn't be nearer the real one than the gap without."], "caution": "Some of these results are doubtful; see the notes after them.", "structure": {"cell": {"a": 7.113, "b": 12.227, "c": 7.076, "beta": 111.4}, "sites": [["Li", "2a", 0, 0, 0], ["Nb", "2d", 0, 0.5, 0.5], ["I", "4i", 0.2654, 0, 0.7326], ["I", "8j", 0.2415, 0.3376, 0.7443]], "relaxed_in": "r²SCAN+rVV10", "starting_structure": "a calculated one from the Alexandria database"}, "values": {"refractive_index_at_long_wavelengths": 3.0, "electronic_permittivity": 9.0, "refractive_index_at_589_nm": 2.92, "refractive_index_at_589_nm_by_polarisation": {"at 25° from a": 2.46, "along b": 2.96, "at 46° from c": 3.38}, "birefringence_at_long_wavelengths": 0.246, "birefringence_at_589_nm": 0.91, "abbe_number": null, "onset_of_direct_absorption_at_1_per_μm_eV": 1.1, "onset_above_band_gap_eV": 0.08, "onset_of_direct_absorption_at_10_per_μm_eV": 1.35, "direct_absorption_at_589_nm_per_μm": 37, "efficiency_of_an_ideal_solar_cell_0.5_μm_thick_by_direct_absorption_percent": 29.5}, "ground_state": {"method": "r²SCAN+rVV10", "program": "dft", "energy_above_hull_meV_per_atom": 45, "magnetic_order": "none"}, "notes_on_the_results": {"notes": ["Every transition is moved up by 0.42 eV, which makes the least direct gap 1.07 eV, as in HSE06. The band gap in HSE06 is 1.02 eV, and without phonons nothing is absorbed between the two.", "The transition across r²SCAN+rVV10's least direct gap, at the zone-boundary point k = (0, 1, 0), is weak: its Kane energy 2|p|²/m is 0.39 eV, as a mean over polarisations. No transition at that point up to 3.0 eV higher has a mean Kane energy of 1 eV.", "Some polarisation reaches 1 per μm at 1.08 eV, and at 1.27 eV all of them do, a spread of 0.19 eV. The first polarisation lies along a and the last along b, 90° apart.", "Up to 8 eV, the mean ε₂, smoothed by 0.1 eV, has peaks of 11 at 1.7 eV, 10 at 2.2 eV, 4.2 at 4.6 eV and 3.4 at 5.9 eV.", "Light of 589 nm lies above the direct gap, so the index there is the real part of a complex one, which we haven't tested and which can change fast with the wavelength. The mean index doesn't rise from 656 nm to 486, where it is 2.70 and 1.54, so it has no Abbe number.", "Sunlight (AM1.5G) offers 47.1 mA/cm² above the band gap of 1.02 eV, of which a film 500 nm thick on a mirror, with no reflection at its front, absorbs 44.0 by direct transitions. With only the radiative loss of a perfect absorber with that gap, a film's efficiency would be 29.5%.", "Spin–orbit coupling, which is left out, narrows the least direct gap by 0.31 eV, and may move the onsets by as much. A solar cell's efficiency could be far from this one.", "The remaining notes are on the crystal's structure and ground state.", "At its size, the gap in r²SCAN+rVV10 is typically 20 to 40% too narrow, by our tests, and can be under half the real one."]}, "run_times": {"this_property": ["HSE06 single point with band energies (8 atoms, 63 k-points, bands at 8 k-points): 31 s on 16 vCPUs (Intel Xeon).", "HSE06 single point (8 atoms, 63 k-points): 18 s on 16 vCPUs (Intel Xeon).", "r²SCAN+rVV10 single point with independent-particle optics (8 atoms, 5×5×5 k-mesh, 114 bands, k·p interpolation between the k-points): 1.9 min on 4 vCPUs (Intel Xeon).", "r²SCAN+rVV10 single point with independent-particle optics (8 atoms, 5×5×5 k-mesh, 1 k-point for the optics, 20 empty bands): 56 s on 4 vCPUs (Intel Xeon).", "Together these used 24 vCPU-minutes."]}}